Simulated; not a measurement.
{"property": "core-level binding energies and their shifts (XPS)", "surface": "Si₀.₅Ge₀.₅(100)-(2×1), with one H on each dimer atom", "species": "C2H4 (ethylene), after a reaction on the surface. It has become C2H5 (with H from the slab, bonded to the surface's Si). Within the slab 1 Si–H bond opened.", "structure_from": "r²SCAN+rVV10 in our DFT code relaxed it, after a search with a learned potential. That search was for the whole adsorbate and met this product on the way, so other products may lie lower, and the barrier to it wasn't calculated. In that functional it lies at -1.64 eV from the clean slab and the free adsorbate.", "series": ["Core levels of the products of the adsorption of the C2 hydrocarbons on Si₀.₅Ge₀.₅(100)-(2×1), with one H on each dimer atom, changing the order of the C–C bond", "Core levels of the products of the adsorption of C2H4 on H-ended (100) faces, changing the semiconductor", "Core levels of the products of the adsorption of C2H4 on Si₀.₅Ge₀.₅(100), changing how the surface is ended"], "slab": "The slab was cut from the bulk crystal, with 7 atomic layers and an H-capped back. The lowest 2 layers and their H are held. Here its cell has 28 Si, 28 Ge, 28 H and 2 C in all, on 1.22 nm², which makes 0.82 of the added species per nm². The alloy is one random arrangement, with each layer half Ge and every dimer Si–Ge, whereas Ge gathers at a real face.", "definition": "A binding energy is the energy that takes one electron out of that atom's core shell, with the other electrons relaxed and the nuclei held, as in the main line of an X-ray photoelectron spectrum (XPS). It counts from the clean face's vacuum level, with the substrate's own lines held where they are on the clean face, as spectra are aligned in practice. A measured spectrum counts from the sample's Fermi level, and so lies several eV lower, so it's the distances between the lines here, the substrate's included, that compare with one. A shift is this line less the other, so that a positive one is a higher binding energy. Its initial-state part is the change in the depth of the shell's Kohn–Sham level without a hole, and its final-state part is the rest, which is negative where the hole is better screened. Satellites, multiplets and vibrations are left out.", "method": "Plane-wave PAW DFT in VASP 6.6.1, in r²SCAN, HSE06 and PBEsol, all on that one structure, with a cutoff of 450 eV, real-space projectors, Gaussian smearing of 0.05 eV, a shifted 2×2 mesh, and the Coulomb kernel cut off across the vacuum. The PAW files are Si_GW, Ge_d, H and C. Each energy is the difference of two self-consistent total energies, with and without the hole (ΔSCF). The hole is spherical and has no spin, and the rest of the core is frozen. The runs have no spin. The electron leaves the slab. Our own classical correction turns the thin slab, with a hole in every cell, into a thick solid with one hole. It treats the hole as a charge in a layered dielectric (after Komsa and Pasquarello, Phys. Rev. Lett. 110, 095505, 2013), whose permittivity is the slab's own answer to a field in r²SCAN. With a hole the bands' fillings are held, with few or no empty bands, so VASP's warnings of too few bands and of their order are expected. The energy is minimised until a step gains under 3 meV, or for at most 16 steps (twice, if those still gain over 30), in PBEsol from the ground state's orbitals, and then in each other functional from the last one's. That aims at the state which grows out of the ground state, though where the hole pulls an empty level down, electrons can drift into it. Ge's 3d shell is in the valence, so a hole in its 3p shell stands in for one in 3d. HSE06 took one point of that mesh, plus r²SCAN's change from there to the whole mesh. Charges are Bader's, from critic2, and count the hole's own. They're only a rough guide to a shift, since a hole makes its atom's basin swell, and the border between two atoms of one element moves easily. So a species' gain of Bader electrons overstates what the hole draws from the slab, most of all where its atom is bonded to the surface. A bond here is a distance within about 0.4 Å of the sum of two covalent radii.", "scale": "The calculation gives only differences, so each functional is made to match one measured line of each element, which no shift depends on: C 1s at 290.84 eV in CH4 gas (as given by Wang and Chong, 2025); Si 2p3/2 at 107.1 eV in SiH4 gas (our estimate from the 107.3 eV that Ozaki et al., 2016 give for Si 2p, which we take for the doublet's centre); Ge 3d5/2 at 36.85 eV in GeH4 gas (our estimate from the unresolved doublet's 36.9 eV in Perry and Jolly, 1973, on a later calibration).", "known_errors": "Our lab check was on bare and ended faces of Si, Ge, diamond and SiC, small organic molecules on Si and Ge, and bare III–V faces. r²SCAN missed 31 measured shifts between two lines of one element in one sample by 0.12 eV on average, or 25% of their mean size (HSE06 by 0.12 eV and PBEsol by 0.14 eV), and by 0.6 at most, and had the right sign in 24 of the 25 of 0.2 eV or more. It missed 6 distances between lines of unlike elements by 0.17 eV on average, or 0.06% (HSE06 by 0.16 eV and PBEsol by 0.24 eV), and by 0.3 at most. In a change of those from one species or surface to another it missed by 0.23 eV, or 25% of the changes' mean size. That met our own marks. On the molecules by which we chose the PAW files, r²SCAN's shifts differed on average from those of all-electron PySCF, whose whole core relaxes, by 0.05 eV for C (1%; 10 molecules; 0.03 eV in the final-state part alone), 0.18 eV for Si (7%; 6 molecules; 0.11 eV in the final-state part alone) and 0.04 eV for Ge (1%; 5 molecules; 0.10 eV in the final-state part alone). In tests on a few insulators and semiconductors, a line moved by 0.03 eV on average and 0.16 at most with the holes twice as far apart, at the same coverage (21 holes, in PBEsol); by 0.03 eV on average and 0.10 at most with a thicker slab (9 holes, in PBEsol); by 0.01 eV on average and 0.08 at most with a finer k-mesh (15 holes, in PBEsol); by 0.03 eV on average and 0.13 at most with a cutoff of 600 eV and exact projectors (9 holes, in r²SCAN). Between our thin slabs of one compound, the distance of the substrate's own lines from each other varies by up to about 0.4 eV (0.7 in SrTiO₃). No shift of a surface species from a free molecule was checked against measurements, and such a one also has the error of the face's vacuum level. The lines are for this coverage, and include the field of the species in the other cells. In three PBEsol tests outside metals, a quarter of the coverage moved a line by 0.14 to 0.37 eV, or 14 to 27% of the species' change to the vacuum level. A line also depends on its structure: bonds 0.02 Å shorter moved one molecule's Hf 4f by 0.22 eV.", "substrate": {"about": "Its own lines are of a hole on one atom near the clean slab's middle, which is only 4 Å under its outermost atoms, moved by their initial-state shifts to the mean of that element's atoms there.", "binding_energy_eV": {"Si 2p3/2": {"r²SCAN": 103.95, "HSE06": 104.0, "PBEsol": 104.08}, "Ge 3d5/2": {"r²SCAN": 33.63, "HSE06": 33.68, "PBEsol": 33.69}}, "standard_deviation_of_those_atoms'_levels_in_r²SCAN_eV": {"Si": 0.18, "Ge": 0.12}, "electronic_permittivity_in_the_slab's_middle_in_r²SCAN": 12.2, "change_of_the_vacuum_level_from_the_clean_face's_in_r²SCAN_eV": -0.2}, "lines": [{"line": "C 1s", "atom": "C1", "which_is": "C in C2H5, bonded to 2 H and C, and to Si of the surface", "atoms_like_it_with_itself": 1, "bond_lengths_ang": {"H": [1.1, 1.1], "C": [1.53], "surface Si": [1.89]}, "height_over_the_clean_face's_outermost_heavy_atom_ang": 1.7, "binding_energy_eV": {"r²SCAN": 288.77, "HSE06": 288.79, "PBEsol": 288.83}, "shifts": [{"from": "free C2H4's C bonded to 2 H and C", "eV": {"r²SCAN": -2.06, "HSE06": -2.06, "PBEsol": -2.1}, "initial-state_part_in_r²SCAN_eV": 0.3, "final-state_part_in_r²SCAN_eV": -2.36}], "in_r²SCAN": {"bader_charge_without_and_with_the_hole_e": [-0.6, -1.35], "species'_gain_of_bader_electrons_with_the_hole": 0.3, "correction_for_the_hole's_images_already_included_eV": 2.64}}, {"line": "C 1s", "atom": "C2", "which_is": "C in C2H5, bonded to 3 H and C", "atoms_like_it_with_itself": 1, "bond_lengths_ang": {"H": [1.09, 1.09, 1.09], "C": [1.53]}, "height_over_the_clean_face's_outermost_heavy_atom_ang": 2.6, "binding_energy_eV": {"r²SCAN": 289.41, "HSE06": 289.41, "PBEsol": 289.39}, "shifts": [{"from": "free C2H4's C bonded to 2 H and C", "eV": {"r²SCAN": -1.42, "HSE06": -1.45, "PBEsol": -1.54}, "initial-state_part_in_r²SCAN_eV": 0.17, "final-state_part_in_r²SCAN_eV": -1.59}], "in_r²SCAN": {"bader_charge_without_and_with_the_hole_e": [-0.03, -1.11], "species'_gain_of_bader_electrons_with_the_hole": 0.19, "correction_for_the_hole's_images_already_included_eV": 2.84}}, {"line": "Si 2p3/2", "atom": "Si3", "which_is": "surface Si bonded to Si and 2 Ge, and to C of the species", "atoms_like_it_with_itself": 1, "bond_lengths_ang": {"Si": [2.36], "Ge": [2.4, 2.46], "species C": [1.89]}, "height_over_the_clean_face's_outermost_heavy_atom_ang": 0.0, "binding_energy_eV": {"r²SCAN": 104.12, "HSE06": 104.17, "PBEsol": 104.22}, "shifts": [{"from": "the substrate's own line", "eV": {"r²SCAN": 0.17, "HSE06": 0.17, "PBEsol": 0.14}, "initial-state_part_in_r²SCAN_eV": -0.05, "final-state_part_in_r²SCAN_eV": 0.22}], "in_r²SCAN": {"bader_charge_without_and_with_the_hole_e": [0.95, -0.27], "correction_for_the_hole's_images_already_included_eV": 2.32}}], "agreement_of_the_functionals": {"shifts_whose_sign_they_agree_on": 3, "shifts_whose_sign_they_disagree_on": 0, "their_mean_span": "0.07 eV, or 5% of the shifts' mean size"}, "clean_face's_top_atoms'_binding_energies_in_r²SCAN_eV": ["Si bonded to H and 3 Ge, 0.0 Å deep: 104.17", "Si bonded to H, Si and 2 Ge, 0.1 Å deep: 104.14", "Si bonded to H, 2 Si and Ge, 0.1 Å deep: 104.13", "Si bonded to Si and 3 Ge, 1.3 Å deep: 103.95"], "structure": {"about": "In Å, with z along the outward normal. The atoms with lines are numbered, and the rest of the species and the slab's nearest atoms follow.", "cell_ang": [[11.067, 0.0, 0.0], [0.0, 11.067, 0.0], [0.0, 0.0, 23.0]], "atoms": ["C1 0.00 0.00 0.00", "C2 -0.67 -1.05 0.89", "Si3 0.38 -0.59 -1.76", "H -1.65 -1.31 0.52", "H -0.08 -1.97 0.94", "H -0.79 -0.68 1.91", "H -0.63 0.89 -0.08", "H 0.95 0.33 0.43", "Si 1.31 1.14 -3.08", "Ge -1.45 -1.61 -2.94", "H -2.89 -3.22 -0.34", "Ge 2.08 -2.36 -1.75", "H 2.70 2.46 -0.37", "H 2.51 -2.71 -0.31", "H -3.02 2.84 -0.34", "Ge -2.43 -3.52 -1.77", "Ge 3.12 2.09 -1.80"]}, "run_times": ["the ground state of a slab in VASP, in PBEsol and then r²SCAN, with its answer to a field (86 atoms): 793 s on 16 vCPUs (AMD EPYC).", "the ground state of a slab in VASP, in PBEsol and then r²SCAN and then HSE06 (86 atoms): 995 s on 16 vCPUs (Intel Xeon).", "a core hole of a slab in VASP, in PBEsol and then r²SCAN, 3 runs (86 atoms): 371 to 640 s each on 16 vCPUs (AMD EPYC, Intel Xeon).", "a core hole of a slab in VASP, in PBEsol and then r²SCAN and then HSE06, 3 runs (86 atoms): 675 to 868 s each on 16 vCPUs (AMD EPYC)."]}